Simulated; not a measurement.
{"formula": "Zn3In2S6", "space_group": "P3m1", "property": "electric field gradients and quadrupole couplings", "method": {"name": "r²SCAN+rVV10", "program": "dft", "known_error": "In our tests on 74 crystals, 83 quadrupole couplings of various elements lay typically 10% from the measured ones, and within 25% four times in five, though small ones can be far off."}, "notes": ["The gradients are for atoms at rest. Vzz is the tensor's principal value of largest size. A coupling is the size of eQVzz/h, for the isotope's tabulated quadrupole moment Q (Stone, IAEA, INDC(NDS)-0833, 2021). A site's number counts its element's sites in the structure's order.", "Spin–orbit coupling is left out, which can move the gradients at and beside In. In our tests it moved some heavy elements' by next to nothing, and Bi's in Bi₂Se₃ by over half."], "caution": "The crystal's structure or ground state is in some doubt; see the notes after the results.", "structure": {"cell": {"a": 3.859, "c": 18.157}, "sites": [["Zn", "1a", 0, 0, 0], ["Zn", "1a", 0, 0, 0.4221], ["Zn", "1b", "1/3", "2/3", 0.5892], ["In", "1b", "1/3", "2/3", 0.1845], ["In", "1c", "2/3", "1/3", 0.7957], ["S", "1a", 0, 0, 0.2401], ["S", "1a", 0, 0, 0.556], ["S", "1a", 0, 0, 0.8764], ["S", "1b", "1/3", "2/3", 0.0461], ["S", "1b", "1/3", "2/3", 0.3847], ["S", "1b", "1/3", "2/3", 0.7232]], "relaxed_in": "r²SCAN+rVV10", "starting_structure": "a calculated one from the Materials Project"}, "values": {"sites": {"Zn1": {"Vzz_1e21_V_per_m2": -3.96, "asymmetry": 0.0, "isotope": "67Zn", "quadrupole_coupling_size_MHz": 11.7, "highest_NQR_line_MHz": 3.5}, "Zn2": {"Vzz_1e21_V_per_m2": 3.88, "asymmetry": 0.0, "isotope": "67Zn", "quadrupole_coupling_size_MHz": 11.5, "highest_NQR_line_MHz": 3.44}, "Zn3": {"Vzz_1e21_V_per_m2": 5.15, "asymmetry": 0.0, "isotope": "67Zn", "quadrupole_coupling_size_MHz": 15.2, "highest_NQR_line_MHz": 4.56}, "In1": {"Vzz_1e21_V_per_m2": 2.77, "asymmetry": 0.0, "Vzz_axis": "along c (towards a neighbouring S)", "isotope": "115In", "quadrupole_coupling_size_MHz": 51.6, "highest_NQR_line_MHz": 8.6}, "In2": {"Vzz_1e21_V_per_m2": 2.55, "asymmetry": 0.0, "Vzz_axis": "along c", "isotope": "115In", "quadrupole_coupling_size_MHz": 47.6, "highest_NQR_line_MHz": 7.93}, "S1": {"Vzz_1e21_V_per_m2": -3.96, "asymmetry": 0.0, "isotope": "33S", "quadrupole_coupling_size_MHz": 6.64, "highest_NQR_line_MHz": 3.32}, "S2": {"Vzz_1e21_V_per_m2": -3.06, "asymmetry": 0.0, "isotope": "33S", "quadrupole_coupling_size_MHz": 5.14, "highest_NQR_line_MHz": 2.57}, "S3": {"Vzz_1e21_V_per_m2": 4.23, "asymmetry": 0.0, "isotope": "33S", "quadrupole_coupling_size_MHz": 7.1, "highest_NQR_line_MHz": 3.55}, "S4": {"Vzz_1e21_V_per_m2": 3.58, "asymmetry": 0.0, "isotope": "33S", "quadrupole_coupling_size_MHz": 6.01, "highest_NQR_line_MHz": 3.0}, "S5": {"Vzz_1e21_V_per_m2": -4.6, "asymmetry": 0.0, "isotope": "33S", "quadrupole_coupling_size_MHz": 7.72, "highest_NQR_line_MHz": 3.86}, "S6": {"Vzz_1e21_V_per_m2": -1.09, "asymmetry": 0.0, "isotope": "33S", "quadrupole_coupling_size_MHz": 1.83, "highest_NQR_line_MHz": 0.917}}}, "ground_state": {"method": "r²SCAN+rVV10", "program": "dft", "energy_above_hull_meV_per_atom": 78, "magnetic_order": "none"}, "notes_on_the_results": {"notes": ["By Löwdin's projections, In1's p orbital along the axis of Vzz holds 0.52 electrons, and the two across it 0.52 each on average; In2's p orbital along the axis of Vzz holds 0.53 electrons, and the two across it 0.51 each on average. These counts move charge from anions to cations, so they compare only between sites with like neighbours, and to about 0.03 electron. In our tests an imbalance of under 0.2 electron followed the gradient poorly.", "The remaining notes are on the crystal's structure and ground state.", "In r²SCAN+rVV10, a gap as narrow as this crystal's is often half the real one, or less."]}, "run_times": {"this_property": ["r²SCAN+rVV10 single point with electric field gradients (11 atoms, 200 k-points): 23 s on 4 vCPUs (AMD EPYC).", "r²SCAN+rVV10 single point (11 atoms, 200 k-points): 17 s on 4 vCPUs (AMD EPYC).", "Together these used 2.7 vCPU-minutes."]}}